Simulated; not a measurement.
{"formula": "Sr2Cu4AsP3", "space_group": "P-4m2", "property": "orbital make-up of the electronic states", "method": {"name": "r²SCAN, with Löwdin's projections of the states", "program": "our DFT code", "known_error": "In our tests on 61 crystals, our DFT code and VASP agreed within 0.05 eV on a centre and 1 point on a share nine times in ten, but another choice of orbitals often changes a share by 10 to 60% of itself, and typically moves a centre by 0.1 eV, or by 0.3 for an early metal's d and 0.7 for a metal's p."}, "notes": ["Our DFT code projects the states on free atoms' orbitals, made orthogonal by Löwdin's method, and our own script averages over energy, so counts and shares are approximate.", "A shell's centre is the mean energy of the middle 80% of its filled states, over all its element's atoms, and its marks are the means around their 10% and 90% points. Its count includes its share of the bonds, so a formally empty shell has one too.", "Energies are from the Fermi level, and states are counted down to −12 eV, or −17 for As 4s, As 4p and P 3p. A shell may have gaps between its marks, so its centre is a mean and needn't be a level. Weight in a distant band can pull a mark far out, and the centre too.", "Densities of states are of both spins, and are converged to about 5%, except beside narrow peaks and in dips. Those at the Fermi level are averaged over about 0.1 eV, so beside a steep edge they take in its tail.", "The rest of the states lies in shells that aren't named, such as most elements' outer s, or in no orbital, as between the atoms. Most metals' empty p shells aren't projected on, so their neighbours' counts and shares take in part of that weight.", "The empty d shell of Sr is projected on for the shares, and not for the counts.", "The d shell of Sr is wide enough to take in part of the neighbours' states, so its weight at the Fermi level can be too high."], "structure": {"cell": {"a": 4.192, "c": 9.796}, "sites": [["Sr", "2g", 0, 0.5, 0.2443], ["Cu", "1a", 0, 0, 0], ["Cu", "1b", 0.5, 0.5, 0], ["Cu", "2g", 0, 0.5, 0.6294], ["As", "1c", 0.5, 0.5, 0.5], ["P", "1d", 0, 0, 0.5], ["P", "2g", 0, 0.5, 0.8705]], "relaxed_in": "r²SCAN", "starting_structure": "a calculated one from the Alexandria database"}, "values": {"filled_shells": {"Cu 3d": {"electrons_per_atom": 9.7, "centre_eV": -3.23, "lower_mark_eV": -4.5, "upper_mark_eV": -1.9}, "As 4s": {"electrons_per_atom": 1.8, "centre_eV": -11.21, "lower_mark_eV": -13.2, "upper_mark_eV": -4.0}, "As 4p": {"electrons_per_atom": 3.9, "centre_eV": -3.81, "lower_mark_eV": -7.1, "upper_mark_eV": -0.8}, "P 3p": {"electrons_per_atom": 4.3, "centre_eV": -3.4, "lower_mark_eV": -5.7, "upper_mark_eV": -0.7}}, "states_at_the_fermi_level_per_eV_per_atom": 0.33, "mean_states_per_eV_per_atom_in_ranges_from_the_fermi_level": {"−1.5 to 0 eV": 0.48, "−0.3 to 0 eV": 0.4, "0 to 0.3 eV": 0.28, "0 to 1.5 eV": 0.15}, "shares_at_the_fermi_level_percent": {"P 3p": 44, "Cu 3d": 25, "As 4p": 14, "Sr 4d": 9, "As 4s": 1, "the rest": 7}, "states_at_the_fermi_level_per_eV_per_atom_of_its_element": {"Sr 4d": 0.14, "Cu 3d": 0.21, "As 4s": 0.039, "As 4p": 0.45, "P 3p": 0.48}}, "ground_state": {"method": "r²SCAN", "program": "our DFT code", "energy_above_hull_meV_per_atom": 32, "magnetic_order": "none"}, "notes_on_the_results": {"notes": ["Within 1.5 eV of the Fermi level the density of states, per eV and atom and averaged over about 0.1 eV, is highest (0.63) at the lower end of that range. Within 1.5 eV of the Fermi level it is lowest (0.094) at +0.85 eV."]}, "run_times": {"this_property": ["Our DFT code, r²SCAN single point with density of states, 2 runs (10 atoms, 324 k-points, 1,792-point k-mesh for the density of states): 35 to 36 s each on 16 vCPUs (AMD EPYC).", "Of these, the runs added for the analysis of the shells (methods run: r²SCAN) used 9.3 vCPU-minutes.", "Of these, the runs added for the analysis of the Fermi level (methods run: r²SCAN) used 9.6 vCPU-minutes.", "A calculation may also rest on runs that weren't added for it."]}}